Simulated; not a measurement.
{"formula": "CsNaSi2O5", "space_group": "Pna2_1", "property": "refractive index and optical absorption", "method": {"name": "r²SCAN by independent particles, moved to HSE06's gap, without excitons, local fields, phonons or spin–orbit coupling", "program": "dft", "known_error": "In our tests on 54 crystals with direct gaps over 1.2 eV, it missed the refractive index measured below the gap by 3% on average, while Abbe numbers were about a quarter too high, and absorption near the edge was often only half the measured."}, "notes": ["The onsets share the error of HSE06's gap. In our tests on 19 crystals other than halides to which it gave over 6 eV, HSE06 missed the measured gap, mostly an edge of absorption, by 0.65 eV on average, and was usually too narrow.", "The remaining notes are on the crystal's structure and ground state.", "The gap in r²SCAN is typically 20 to 30% too narrow, by our tests."], "values": {"refractive_index_at_long_wavelengths": 1.57, "electronic_permittivity": 2.45, "refractive_index_at_589_nm": 1.58, "birefringence_at_long_wavelengths": 0.004, "birefringence_at_589_nm": 0.004, "abbe_number": 68, "onset_of_direct_absorption_at_1_per_μm_eV": 6.62, "onset_above_band_gap_eV": 0.28, "onset_of_direct_absorption_at_10_per_μm_eV": 8.07, "direct_absorption_at_589_nm_per_μm": 0, "efficiency_of_an_ideal_solar_cell_0.5_μm_thick_by_direct_absorption_percent": 0.0}, "structure": {"cell": {"a": 17.175, "b": 4.923, "c": 13.379}, "sites": [["Cs", "4a", 0.0172, 0.2439, 0], ["Cs", "4a", 0.2336, 0.7337, 0.3617], ["Na", "4a", 0.0959, 0.2453, 0.2688], ["Na", "4a", 0.1543, 0.739, 0.092], ["Si", "4a", 0.0255, 0.2753, 0.7198], ["Si", "4a", 0.1045, 0.7686, 0.8161], ["Si", "4a", 0.1452, 0.2224, 0.5445], ["Si", "4a", 0.2243, 0.7166, 0.641], ["O", "4a", 0.034, 0.5852, 0.7659], ["O", "4a", 0.063, 0.8078, 0.2154], ["O", "4a", 0.0655, 0.2833, 0.6085], ["O", "4a", 0.0805, 0.0854, 0.7916], ["O", "4a", 0.1171, 0.723, 0.931], ["O", "4a", 0.1325, 0.2673, 0.4296], ["O", "4a", 0.1691, 0.9057, 0.5692], ["O", "4a", 0.1874, 0.3013, 0.1452], ["O", "4a", 0.1844, 0.7084, 0.7523], ["O", "4a", 0.2159, 0.4067, 0.5944]], "relaxed_in": "r²SCAN", "starting_structure": "a measured one from the Crystallography Open Database"}, "ground_state": {"method": "r²SCAN", "program": "dft", "energy_above_hull_meV_per_atom": 0, "magnetic_order": "none"}, "notes_on_the_results": {"notes": ["Every transition is moved up by 1.03 eV, which makes the least direct gap 6.34 eV, as in HSE06. That is also its band gap.", "The transition across r²SCAN's least direct gap, at Γ, is forbidden or nearly so: its Kane energy 2|p|²/m is under 0.01 eV. The first transition at that point whose mean Kane energy is 1 eV or more lies 1.52 eV higher.", "Some polarisation reaches 1 per μm at 6.50 eV, and at 6.84 eV all of them do, a spread of 0.34 eV. By axis, it is first reached at 6.61 eV along a, 6.50 eV along b and 6.84 eV along c.", "Up to 13 eV, the mean ε₂, smoothed by 0.1 eV, has peaks of 1.9 at 8.9 eV and 2.0 at 12.1 eV."]}, "run_times": {"this_property": ["HSE06 single point with band energies (72 atoms, 4 k-points, bands at 8 k-points): 86 s on 32 vCPUs (AMD EPYC).", "r²SCAN single point with independent-particle optics (72 atoms, 20 k-points, 10-point k-mesh for the optics, 455 bands, k·p interpolation between the k-points): 96 s on 16 vCPUs (AMD EPYC).", "r²SCAN single point with independent-particle optics (72 atoms, 20 k-points, 1 k-point for the optics, 142 empty bands): 88 s on 16 vCPUs (AMD EPYC).", "Together these used 95 vCPU-minutes."]}}